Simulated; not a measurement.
{"subject": "Diffusion of one Ti adatom on W(211)", "series": ["Adatoms on W(211), in which the adatom changes", "Ti adatoms on metals' bcc (211) faces, in which the substrate's metal changes"], "substrate": "The cell has W₈₄ and one adatom, in 10.93 × 13.38 Å at 90°, and is 23.1 Å high. It was cut from the bcc crystal (a = 3.154 Å in PBEsol), with close-packed rows along x, and its lowest 36 atoms are held. The clean slab was relaxed in each semilocal method, also from one random shake, which found nothing lower by over 0.02 eV. No other reconstruction was tried, whatever the real face does.", "method": {"PBEsol": "Plane-wave PAW in the DFT code, with a cutoff of 420 eV (the middle of a smooth one), 3 × 3 k-points centred on Γ, Gaussian smearing of 0.15 eV extrapolated to zero, and a dipole correction. Spin is collinear, with a free moment. Each site and saddle is converged to 0.03 eV/Å on DFT's own forces, and each saddle's DFT curvature along its path is negative or nearly zero, unless a doubt says otherwise. Forces had an SCF tolerance of 1e-6 eV an atom, which is looser than the default. Each energy had the default, and the program's search for lower electronic states. In a magnetic slab that search keeps the order of the slab's moments.", "r²SCAN+rVV10": "Converged in the same way at its own lattice constant (+0.2%), with a cutoff of 450 eV. Its points began at PBEsol's, and it had no search of its own for other sites or paths.", "RPBE": "Converged in the same way at its own lattice constant (+1.4%), with a cutoff of 420 eV. Its points began at PBEsol's, and it had no search of its own for other sites or paths.", "search": "The learned potential PET-MAD-S v1.6.0 and then PET-OMAD-S v1.0.0, corrected to this case's 27 PBEsol points, proposed the structures. From 9 unlike places it found 1 site and traced 2 paths between sites, and 2 exchanges with one surface atom, of which DFT followed the lowest if it came within about 0.6 eV of the hops. Every energy here is DFT's, but which sites a saddle joins, and the stability of each point in other directions, rest on that corrected potential.", "left_out": "The energies have no zero-point or thermal part, and no spin–orbit coupling. The cell is neutral, and the surface has no defects but those named."}, "known_errors": ["Against 87 measured barriers on flat faces, mostly of metals, r²SCAN+rVV10's median error is 26% (0.08 eV), more often too high than too low, which misses our mark of 20%. Between cases that share an adatom or a substrate and differ by over 0.1 eV, it has the right order in 169 of 186 pairs, with a mean error of 47% of the mean difference. The measurements have errors too, and those of different laboratories sometimes differ severalfold. On the 67 that all three have, the median errors are 25% in r²SCAN+rVV10, 26% in PBEsol and 19% in RPBE.", "Against 26 measured adsorption energies of metal atoms, nearly all on metals, r²SCAN+rVV10's median error is 26% (0.53 eV; always guessing the measured median gives 15%), and it binds too strongly in 21. That misses our mark of 10%.", "A harder search from other starts, begun on another potential, was made for 24 random cases of this sort. It changed none of 31 barriers by over 0.03 eV, and 2 more had a value in only one of the searches. Rearranged structures are only met by chance, and it met one over 0.1 eV below the usual search's lowest in 1 of those cases. In one its lowest site was 1.6 eV (20%) higher.", "In 15 random cases on flat metals, two more layers with a finer k-mesh and more vacuum changed barriers by a mean of 0.01 eV (2% of their mean size) and at most 0.03 eV, and adsorption energies by a mean of 0.04 eV (1% or less of their mean size) and at most 0.14 eV. In 1 case the larger cell gave no barrier. In one more the two cells' lowest sites were unlike structures, 2.8 eV apart.", "In 11 random cases on flat metals, a wider cell changed barriers by a mean of 0.01 eV (3% of their mean size) and at most 0.07 eV, and adsorption energies by a mean of 0.04 eV (1% of their mean size) and at most 0.11 eV. In one more the two cells' lowest sites were unlike structures, 1.1 eV apart."], "meanings": "An adsorption energy is from the clean slab and the free atom, and is negative where the atom binds. A barrier for hopping is the highest saddle on the lowest route that was found from the adatom's lowest site to a copy of it, less that site's energy. A structure counts as rearranged, and not as a site, if an atom of the slab has left its place, or if the adatom lies over 2 Å below where it would touch the slab from above (by covalent radii). In an exchange the adatom takes a surface atom's place, and that atom becomes the adatom. Its barrier also counts from the lowest site.", "doubts": ["Some of these results are doubtful; see the notes after them."], "energies_eV": {"barrier for hopping, in the easiest direction": {"PBEsol": 0.545, "r²SCAN+rVV10": 0.559, "RPBE": 0.527}, "barrier for hopping, in any other direction": {"PBEsol": 2.558, "r²SCAN+rVV10": 2.277, "RPBE": 2.281}, "barrier for exchange with a surface atom": {"PBEsol": 2.108, "r²SCAN+rVV10": 2.251, "RPBE": 2.048}, "adsorption energy": {"PBEsol": -6.495, "r²SCAN+rVV10": -5.598, "RPBE": -5.432}}, "agreement_between_methods": ["The barrier for hopping spans 0.032 eV among these 3 methods, or 6% of their mean size.", "The adsorption energy spans 1.063 eV among these 3 methods, or 18% of their mean size.", "Of the easiest hop and exchange, the easiest hop is lower in PBEsol, r²SCAN+rVV10 and RPBE.", "They agree on the sign of each energy that more than one of them gives."], "rates_per_second": {"about": "At 25, 100, 250 and 400 °C, for crossing one copy of that saddle from the site that its barrier counts from, by transition-state theory with no tunnelling or recrossing. Every method takes PBEsol's prefactors, which treat the adatom alone, on a held slab, as a quantum harmonic oscillator. The prefactors haven't been checked against measurements, and an error of 0.1 eV in a barrier changes a rate 49-fold at 25 °C and 5.6-fold at 400 °C.", "hopping, in the easiest direction": {"prefactor": "3.8e12, 3.8e12, 3.8e12, 3.8e12 (from vibrations of 3.5, 5.1 and 7.5 THz at the site, and 4.8 and 7.5 THz across the saddle)", "PBEsol": "2.4e3, 1.7e5, 2.1e7, 3.1e8", "r²SCAN+rVV10": "1.4e3, 1.1e5, 1.6e7, 2.5e8", "RPBE": "4.7e3, 2.9e5, 3.2e7, 4.3e8", "fastest_over_slowest": "3.5, 2.7, 2, 1.7"}, "hopping, in any other direction": {"prefactor": "7.7e12, 7.5e12, 7.4e12, 7.4e12 (from vibrations of 3.5, 5.1 and 7.5 THz at the site, and 2.9 and 6.5 THz across the saddle)", "PBEsol": "4.4e-31, 2.1e-22, 1.7e-12, 5.2e-7", "r²SCAN+rVV10": "2.5e-26, 1.3e-18, 8.6e-10, 6.6e-5", "RPBE": "2.1e-26, 1.2e-18, 7.9e-10, 6.2e-5", "fastest_over_slowest": "5.6e4, 6.2e3, 5.1e2, 1.3e2"}, "exchange with a surface atom": {"prefactor": "3.8e12, 3.8e12, 3.8e12, 3.8e12 (assumed to be that for hopping in the easiest direction, so these rates may be tenfold off or more)", "PBEsol": "8.9e-24, 1.3e-16, 1.9e-8, 6.2e-4", "r²SCAN+rVV10": "3.4e-26, 1.5e-18, 7.8e-10, 5.3e-5", "RPBE": "9.2e-23, 8.3e-16, 7.1e-8, 1.8e-3", "fastest_over_slowest": "2.7e3, 5.5e2, 90, 33"}}, "routes_in_PBEsol": {"barrier for hopping, in the easiest direction": "The route runs along the close-packed rows. On the corrected potential the route has 1 move, of 2.7 Å, and advances by (-2.7, 0.0) Å.", "barrier for hopping, in any other direction": "The route runs across the close-packed rows. On the corrected potential the route has 1 move, of 4.5 Å, and advances by (0.0, -4.5) Å.", "barrier for exchange with a surface atom": "On the corrected potential the W atom that is pushed out ends 5.2 Å from where the adatom was, across the close-packed rows."}, "sites_and_saddles_in_PBEsol": {"lowest site": {"nearest_neighbours_A": "1 W at 2.55, 2 W at 2.65, 1 W at 2.89", "height_over_the_clean_slab's_outermost_atom_A": 1.2, "most_displaced_atom_of_the_slab": "W, by 0.08 Å", "adatom's_Bader_charge_e": 0.82, "adatom's_Hirshfeld_moment_muB": 0.0, "change_in_the_work_function_eV": -0.2, "atoms_around_the_adatom_A": "Ti 0.00 0.00 0.00; W 0.96 0.00 -2.36; W -0.82 -2.24 -1.16; W -0.82 2.24 -1.16; W -1.81 0.00 -2.25; W 1.87 -2.20 -1.18; W 1.88 2.20 -1.18"}, "saddle of the hop in the easiest direction": {"energy_over_the_lowest_site_eV": 0.545, "nearest_neighbours_A": "1 W at 2.47, 2 W at 2.64", "height_over_the_clean_slab's_outermost_atom_A": 1.21, "most_displaced_atom_of_the_slab": "W, by 0.14 Å", "adatom's_Bader_charge_e": 0.82, "adatom's_Hirshfeld_moment_muB": 0.0, "change_in_the_work_function_eV": -0.18, "adatom's_rough_share_of_the_motion_along_the_path": 0.97, "atoms_around_the_adatom_A": "Ti 0.00 0.00 0.00; W -0.37 0.00 -2.44; W 0.59 -2.29 -1.18; W 0.59 2.29 -1.18; W 2.34 0.00 -2.25; W -2.10 -2.22 -1.18; W -2.10 2.22 -1.18; W -3.10 0.00 -2.28; W 3.30 -2.23 -1.18; W 3.30 2.23 -1.18"}, "saddle of the hop in another direction": {"energy_over_the_lowest_site_eV": 2.558, "nearest_neighbours_A": "1 W at 2.48, 1 W at 2.52", "height_over_the_clean_slab's_outermost_atom_A": 2.05, "most_displaced_atom_of_the_slab": "W, by 0.06 Å", "adatom's_Bader_charge_e": 0.6, "adatom's_Hirshfeld_moment_muB": 1.19, "cell's_moment_muB": 1.51, "change_in_the_work_function_eV": -0.46, "adatom's_rough_share_of_the_motion_along_the_path": 0.97, "atoms_around_the_adatom_A": "Ti 0.00 0.00 0.00; W 1.36 0.00 -2.08; W -1.46 0.00 -2.05; W 0.31 2.24 -3.14; W 0.31 -2.24 -3.14; W -0.59 0.00 -4.48; W 4.06 0.00 -2.03; W -2.43 2.24 -3.14; W -2.43 -2.24 -3.14"}, "saddle of the exchange": {"energy_over_the_lowest_site_eV": 2.108, "nearest_neighbours_A": "1 W at 2.37, 1 W at 2.60, 1 W at 2.66", "height_over_the_clean_slab's_outermost_atom_A": 0.9, "most_displaced_atom_of_the_slab": "W, by 1.08 Å, with its neighbours 1 Ti at 2.37, 1 W at 2.44, 1 W at 2.75, 1 W at 2.82 Å", "adatom's_Bader_charge_e": 0.82, "adatom's_Hirshfeld_moment_muB": 0.0, "change_in_the_work_function_eV": -0.18, "adatom's_rough_share_of_the_motion_along_the_path": 0.29, "atoms_around_the_adatom_A": "Ti 0.00 0.00 0.00; W -0.29 -2.33 -0.34; W -1.34 0.88 -2.04; W 1.47 0.84 -2.05; W 2.40 -1.39 -0.90; W -0.31 3.04 -0.88; W -2.89 -1.41 -0.91; W 0.45 -1.41 -3.17; W 2.40 3.03 -0.89"}, "end of the exchange": {"nearest_neighbours_A": "1 W at 2.68, 1 W at 2.72, 1 W at 2.74, 1 W at 2.77, 1 W at 2.82, 1 W at 2.99, 1 W at 3.09, 1 W at 3.10, 1 W at 3.15", "height_over_the_clean_slab's_outermost_atom_A": 0.15, "most_displaced_atom_of_the_slab": "W, by 3.08 Å, with its neighbours 1 W at 2.43, 1 W at 2.60, 1 W at 2.62, 1 W at 2.88 Å", "place": "in the place of the atom that it pushed out", "adatom's_Bader_charge_e": 1.01, "adatom's_Hirshfeld_moment_muB": 0.0, "change_in_the_work_function_eV": -0.11, "atoms_around_the_adatom_A": "Ti 0.00 0.00 0.00; W 0.84 0.02 -2.54; W -2.72 -0.01 -0.10; W -0.92 -2.21 -1.34; W -0.98 2.27 -1.25; W 2.81 0.03 -0.16; W -1.77 -2.23 0.93; W 1.76 2.22 -1.24; W 1.80 -2.19 -1.25; W -1.88 0.03 -2.53"}}, "clean_surface": {"work_function_eV": {"PBEsol": 4.35, "r²SCAN+rVV10": 4.4, "RPBE": 4.12}, "top_layer's_d_band_centre_from_the_Fermi_level_eV": {"PBEsol": {"W": -0.02}}, "largest_Hirshfeld_moment_of_an_atom_muB": {"PBEsol": 0.0, "r²SCAN+rVV10": 0.44, "RPBE": 0.0}}, "free_atom": {"moment_muB": {"PBEsol": 4.0, "r²SCAN+rVV10": 4.0, "RPBE": 3.7}, "note": "Each is that method's lowest state, while the real atom has 2 unpaired electrons (by ASE's table)."}, "notes_on_the_results": {"doubts": ["For the lowest site, saddle of the hop in another direction, saddle of the exchange and clean slab, the program warned in r²SCAN+rVV10 that it couldn't confirm the electronic state as the lowest.", "The clean slab is magnetic in r²SCAN+rVV10 (up to 0.44 μB on an atom), but not in PBEsol and RPBE. That magnetism may be an error of the functional, which its values then carry."]}, "run_times": ["r²SCAN+rVV10 relaxation of a bulk metal in the DFT code (1 atoms): 9 s on 8 vCPUs (AMD EPYC).", "r²SCAN+rVV10 relaxation of a clean slab (84 atoms): 4,214 s on 16 vCPUs (AMD EPYC).", "PBEsol relaxation of a bulk metal in the DFT code (1 atoms): 8 s on 8 vCPUs (AMD EPYC).", "PBEsol relaxation of a clean slab, 2 runs (84 atoms): 179 to 301 s each on 16 vCPUs (AMD EPYC).", "search for sites and paths on the learned potential PET-MAD-S v1.6.0 (85 atoms): 189 s on 8 vCPUs (AMD EPYC).", "PBEsol single points that steer the search in the DFT code, 5 runs (85 atoms): 14 to 27 s each on one H100.", "search for sites and paths on the learned potential PET-OMAD-S v1.0.0, corrected to the DFT points so far, 4 runs (85 atoms): 80 to 212 s each on 8 vCPUs (Intel Xeon).", "PBEsol points that settle a minimum, and its search for lower states, in the DFT code, 3 runs (85 atoms): 37 to 46 s each on one H100.", "PBEsol points that settle a saddle, and its search for lower states, in the DFT code, 3 runs (85 atoms): 49 to 58 s each on one H100.", "PBEsol single point of a clean slab, with the search for lower states, in the DFT code (84 atoms): 324 s on 16 vCPUs (AMD EPYC).", "PBEsol states of a free atom in the DFT code (1 atoms): 24 s on 8 vCPUs (AMD EPYC).", "PBEsol single points for the adatom's vibrations in the DFT code, 3 runs (85 atoms): 24 to 38 s each on one H100.", "r²SCAN+rVV10 single point of a clean slab, with the search for lower states, in the DFT code (84 atoms): 3,521 s on 16 vCPUs (AMD EPYC).", "r²SCAN+rVV10 states of a free atom in the DFT code (1 atoms): 146 s on 8 vCPUs (AMD EPYC).", "r²SCAN+rVV10 points that settle a minimum, and its search for lower states, in the DFT code (85 atoms): 184 s on one H100.", "r²SCAN+rVV10 points that settle a saddle, and its search for lower states, in the DFT code, 3 runs (85 atoms): 124 to 184 s each on one H100.", "RPBE relaxation of a bulk metal in the DFT code (1 atoms): 7 s on 8 vCPUs (AMD EPYC).", "RPBE relaxation of a clean slab, 2 runs (84 atoms): 270 to 388 s each on 16 vCPUs (AMD EPYC).", "RPBE single point of a clean slab, with the search for lower states, in the DFT code (84 atoms): 469 s on 16 vCPUs (AMD EPYC).", "RPBE states of a free atom in the DFT code (1 atoms): 65 s on 8 vCPUs (AMD EPYC).", "RPBE points that settle a minimum, and its search for lower states, in the DFT code (85 atoms): 37 s on one H100.", "RPBE points that settle a saddle, and its search for lower states, in the DFT code, 3 runs (85 atoms): 57 to 67 s each on one H100."]}